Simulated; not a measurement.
{"formula": "Y5Ga2Sb", "space_group": "I4/mcm", "property": "relaxed structure and formation energy", "method": {"name": "r²SCAN", "program": "dft", "known_error": "On alloys and other crystals with few anions or none in our tests, it missed measured formation enthalpies by 0.05 eV per atom and volumes by 1.5% on average. Its competing phases and elements may have used any of our builds. Put on one zero, their energies agreed within 0.13 meV per atom in nine of ten, but about one magnetic run in fifty ended in another state."}, "notes": ["DFT took every step of the relaxation. No distortion of lower symmetry was looked for, except any that an order of spins or orbitals brings, so the crystal may be unstable against one.", "The values with spin–orbit coupling rest on a further run, with no atom moved. All the others leave it out.", "The hull is built from a list of measured and predicted phases of these elements, in the same method. Most of those were relaxed by a learned potential and then loosely by DFT, which in a few left the potential's cell as it was.", "In our tests the cohesive energies of 22 transition metals missed by 0.4 eV per atom on average, and a compound carries its elements' errors in proportion.", "The states at the Fermi level are averaged over about 0.1 eV.", "A label such as Y1 counts that element's sites, in the structure's order.", "The formation energy is relative to hcp Y (ferromagnetic in r²SCAN, unlike the real metal; the moments lower that metal by about 40 meV per Y atom), α-Ga and rhombohedral Sb.", "Our list of phases has no other structure of this formula, so none was compared."], "caution": "Some of these results are doubtful; see the notes after them.", "structure": {"cell": {"a": 8.081, "c": 12.99}, "sites": [["Y", "4c", 0, 0, 0], ["Y", "16l", 0.155, 0.655, 0.1422], ["Ga", "8h", 0.353, 0.853, 0], ["Sb", "4a", 0, 0, 0.25]], "relaxed_in": "r²SCAN", "before_relaxation": {"source": "a calculated one from the Alexandria database", "space_group": "I4/mcm", "cell": {"a": 8.122, "c": 12.907}, "sites": [["Y", "4c", 0, 0, 0], ["Y", "16l", 0.155, 0.655, 0.143], ["Ga", "8h", 0.354, 0.854, 0], ["Sb", "4a", 0, 0, 0.25]]}}, "values": {"formation_energy_eV_per_atom": -0.773, "energy_above_hull_meV_per_atom": 11, "cohesive_energy_eV_per_atom": 4.38, "band_gap_eV": 0.0, "states_at_fermi_level_per_eV_per_atom": 0.74, "unenhanced_sommerfeld_coefficient_mJ_per_K2_per_mol_of_atoms": 1.74, "density_g_per_cm3": 5.53, "volume_Å3_per_atom": 26.51, "magnetic_order": "none", "formation_energy_with_spin_orbit_eV_per_atom": -0.773, "band_gap_with_spin_orbit_eV": 0.0, "states_at_fermi_level_with_spin_orbit_per_eV_per_atom": 0.74, "dimensions_of_bonding": 3, "is_polar": false, "nearest_neighbours_Å": {"Y–Ga": 2.92, "Y–Sb": 3.25}, "neighbours": {"Y1": "4 Ga at 3.09 Å, 2 Sb at 3.25 Å and 8 Y at 3.57 Å", "Y2": "3 Ga (1 at 2.92 and 2 at 3.06 Å), 2 Sb at 3.36 Å and 7 Y at 3.54 to 3.76 Å", "Ga": "8 Y (2 at 2.92, 4 at 3.06 and 2 at 3.09 Å)", "Sb": "10 Y (2 at 3.25 and 8 at 3.36 Å)"}, "shortest_distances_of_other_pairs_Å": {"Ga–Ga": 3.36}, "lowest_mixture_of_other_formulas": [{"formula": "Y5GaSb2", "space_group": "Pnma", "share_of_atoms": 0.5, "formation_energy_eV_per_atom": -0.957, "structure_is_by_analogy": true}, {"formula": "Y3Ga2", "space_group": "I4/mcm", "share_of_atoms": 0.469, "formation_energy_eV_per_atom": -0.653, "structure_is_from": "the Materials Project"}, {"formula": "Y", "share_of_atoms": 0.031}], "energy_above_that_mixture_meV_per_atom": 11}, "notes_on_the_results": {"notes": ["Started from a learned potential's guess instead, DFT relaxes the crystal into another form, which isn't clearly lower.", "No lower state came from starting with parallel or opposed spins."]}, "run_times": {"relaxation_and_ground_state": ["The learned potential PET-MAD, first guess at the structure, which DFT may not use (16 atoms): 11 s on 4 vCPUs (Intel Xeon).", "r²SCAN single point, 12 runs (16 atoms): from 11 s (75 k-points, light settings) to 40 s (75 k-points, spin-polarised, light settings) on 4 vCPUs (AMD EPYC), summing to 4.6 min.", "r²SCAN single point, 20 runs (spin-polarised): from 15 s (16 atoms, 128 k-points, light settings) to 92 s (32 atoms, 128 k-points) on 16 vCPUs (AMD EPYC), summing to 12 min.", "r²SCAN relaxation, 4 runs: from 7 s (16 atoms, 75 k-points, 3 steps) to 76 s (32 atoms, 75 k-points, spin-polarised, 5 steps) on 16 vCPUs (AMD EPYC), summing to 2.2 min.", "r²SCAN single point with band energies (16 atoms, 5×5×5 k-mesh, bands at 59 k-points): 13 s on 16 vCPUs (AMD EPYC).", "r²SCAN single point with density of states (16 atoms, 75 k-points, 600-point k-mesh for the density of states): 15 s on 16 vCPUs (AMD EPYC).", "r²SCAN+SOC single point with density of states (16 atoms, 75 k-points, 600-point k-mesh for the density of states): 42 s on 16 vCPUs (AMD EPYC).", "Together these used 4.4 vCPU-hours."]}}